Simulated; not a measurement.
{"formula": "SrLa2ZrO6", "space_group": "R3", "property": "spin–orbit splittings at the band edges", "method": {"name": "r²SCAN with spin–orbit coupling", "program": "dft", "known_error": "In our tests on 11 semiconductors with no atom heavier than tellurium, r²SCAN's split-off energies were typically 5% under the measured ones (in Carrier and Wei, arXiv:cond-mat/0403409), while its gaps are usually too narrow, and its spin splittings have had only one test against measurement (Sakano et al., arXiv:1205.3005)."}, "notes": ["The bands, and so the gap, were made self-consistent with spin–orbit coupling, with no atom moved.", "Coordinates of k are in the reciprocal axes of the conventional cell.", "The remaining notes are on the crystal's structure and ground state.", "The gap in r²SCAN is typically 20 to 30% too narrow, by our tests."], "structure": {"cell": {"a": 6.034, "c": 15.243}, "sites": [["Sr", "3a", 0, 0, 0], ["La", "3a", 0, 0, 0.2278], ["La", "3a", 0, 0, 0.7289], ["Zr", "3a", 0, 0, 0.5096], ["O", "9b", 0.0511, 0.3382, 0.1136], ["O", "9b", 0.0652, 0.6646, 0.271]], "relaxed_in": "r²SCAN", "starting_structure": "a calculated one from the Alexandria database"}, "values": {"r²SCAN_gap_without_the_coupling_eV": 4.71, "r²SCAN_gap_with_the_coupling_eV": 4.69, "valence_top_at": "near k = (0.54, −0.46, 0.63)", "conduction_bottom_at": "Γ", "valence_spin_splitting_meV": 34, "conduction_spin_splitting_meV": 0, "conduction_spin_splitting_coefficient_α_eV_Å": 0.06}, "ground_state": {"method": "r²SCAN", "program": "dft", "energy_above_hull_meV_per_atom": 67, "magnetic_order": "none"}, "notes_on_the_results": {"notes": ["Without the coupling, neither edge is a threefold level that lies clear of the other bands, so no split-off energy is given.", "Spins at the valence edge: the band's two branches lie 34 meV apart. The edge lies 0.177 Å⁻¹ from the zone-boundary point k = (0, 0.5, 1), where time reversal makes them meet, and 38 meV higher than the band there. That is more than the splitting, so the edge has been moved by something else, and no linear coefficient describes it. Close to that point the band's branches part by 2αk, with α of 0.19 eV Å roughly along [3 1 1] and next to nothing across it, which doesn't count as the edge's.", "Spins at the conduction edge: the band's two branches lie within 1 meV of each other. Near Γ they part by 2αk, with a linear coefficient α of 0.06 eV Å across [0 0 1] and under 0.05 along it. The spins circle round the point at right angles to k, in Rashba's pattern. Their component along any one axis makes up at most 48% of their squared length, with each direction of k weighted by its splitting squared. Rashba's pattern makes up 96% of the spins' squared length, with the same weights."]}, "run_times": {"this_property": ["r²SCAN+SOC single point with band energies (10 atoms, 4×4×4 k-mesh, with a search for the band edges over many further k-points): 32 s on 16 vCPUs (AMD EPYC)."]}}